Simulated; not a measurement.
{"formula": "Tm5Pd2In4", "space_group": "Pbam", "property": "orbital make-up of the electronic states", "method": {"name": "r²SCAN, with Löwdin's projections of the states", "program": "our DFT code", "known_error": "In our tests on 61 crystals, our DFT code and VASP agreed within 0.05 eV on a centre and 1 point on a share nine times in ten, but another choice of orbitals often changes a share by 10 to 60% of itself, and typically moves a centre by 0.1 eV, or by 0.3 for an early metal's d and 0.7 for a metal's p."}, "notes": ["Our DFT code projects the states on free atoms' orbitals, made orthogonal by Löwdin's method, and our own script averages over energy, so counts and shares are approximate.", "A shell's centre is the mean energy of the middle 80% of its filled states, over all its element's atoms, and its marks are the means around their 10% and 90% points. Its count includes its share of the bonds, so a formally empty shell has one too.", "Energies are from the Fermi level, and states are counted down to −12 eV, or −17 for Tm 5d, In 5s and In 5p. A shell may have gaps between its marks, so its centre is a mean and needn't be a level. Weight in a distant band can pull a mark far out, and the centre too.", "Densities of states are of both spins, and are converged to about 5%, except beside narrow peaks and in dips. Those at the Fermi level are averaged over about 0.1 eV, so beside a steep edge they take in its tail.", "The rest of the states lies in shells that aren't named, such as most elements' outer s, or in no orbital, as between the atoms. Most metals' empty p shells aren't projected on, so their neighbours' counts and shares take in part of that weight.", "The d shell of Tm is wide enough to take in part of the neighbours' states, so its weight in the filled states and at the Fermi level can be too high.", "These states are calculated without spin–orbit coupling, which would split In 5p.", "The remaining notes are on the crystal's structure and ground state.", "Tm is calculated as trivalent, with its 4f electrons held in the core, so their moment and levels are left out. Its PAW file is pslibrary's, regenerated with an added f projector that was set by agreement with VASP."], "values": {"filled_shells": {"Tm 5d": {"electrons_per_atom": 2.0, "centre_eV": -2.34, "lower_mark_eV": -5.6, "upper_mark_eV": -0.4}, "Pd 4d": {"electrons_per_atom": 9.2, "centre_eV": -3.8, "lower_mark_eV": -4.4, "upper_mark_eV": -2.8}, "In 5s": {"electrons_per_atom": 1.1, "centre_eV": -5.92, "lower_mark_eV": -7.7, "upper_mark_eV": -2.6}, "In 5p": {"electrons_per_atom": 2.3, "centre_eV": -2.37, "lower_mark_eV": -5.5, "upper_mark_eV": -0.6}}, "states_at_the_fermi_level_per_eV_per_atom": 0.53, "mean_states_per_eV_per_atom_in_ranges_from_the_fermi_level": {"−1.5 to 0 eV": 0.52, "−0.3 to 0 eV": 0.43, "0 to 0.3 eV": 0.53, "0 to 1.5 eV": 0.55}, "shares_at_the_fermi_level_percent": {"Tm 5d": 59, "In 5p": 24, "Pd 4d": 4, "In 5s": 2, "the rest": 11}, "states_at_the_fermi_level_per_eV_per_atom_of_its_element": {"Tm 5d": 0.69, "Pd 4d": 0.11, "In 5s": 0.032, "In 5p": 0.35}}, "structure": {"cell": {"a": 7.934, "b": 17.967, "c": 3.588}, "sites": [["Tm", "2a", 0, 0, 0], ["Tm", "4g", 0.1178, 0.4166, 0], ["Tm", "4g", 0.2457, 0.2197, 0], ["Pd", "4h", 0.0301, 0.3045, 0.5], ["In", "4h", 0.0759, 0.8506, 0.5], ["In", "4h", 0.2086, 0.5678, 0.5]], "relaxed_in": "r²SCAN", "starting_structure": "a calculated one from the Materials Project"}, "ground_state": {"method": "r²SCAN", "program": "our DFT code", "energy_above_hull_meV_per_atom": 0, "magnetic_order_without_4f_moments": "none"}, "notes_on_the_results": {"notes": ["Within 1.5 eV of the Fermi level the density of states, per eV and atom and averaged over about 0.1 eV, is highest (0.81) at the upper end of that range. Within 1.5 eV of the Fermi level it is lowest (0.42) at −0.20 eV."]}, "run_times": {"this_property": ["Our DFT code, r²SCAN single point with density of states (22 atoms, 150 k-points, 648-point k-mesh for the density of states): 2.0 min on 16 vCPUs (AMD EPYC)."]}}